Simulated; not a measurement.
{"formula": "PbMoO4", "space_group": "I4_1/a", "property": "the optical frequencies, with the atoms that move in each", "method": {"name": "lattice dynamics at Γ, starting from the crystal as relaxed in r²SCAN", "program": "our DFT code", "run_in": "r²SCAN", "as_run": ["Our DFT code calculated the vibrations at Γ by perturbation theory in r²SCAN, for the relaxed crystal."], "in_general": "The harmonic frequencies at the zone centre of the primitive cell are calculated in the ground state's own method and magnetic order, for a metal or an insulator. They leave out the longitudinal shift, anharmonicity and the rest of the zone, so they can't show that a crystal is stable. Against 15 or more crystals' measurements, r²SCAN's and HSE06's highest frequency was typically 2 or 3% off, more if soft. Our DFT code gives the force constants, or VASP the forces on displaced atoms, from which our own scripts take them. The scripts impose the crystal's symmetry and the acoustic sum rule, and find the modes."}, "notes": ["Our DFT code calculated the vibrations at Γ by perturbation theory in r²SCAN, for the relaxed crystal."], "values": {"lowest_optical_vibration_at_Γ_in_cm⁻¹": 60, "highest_vibration_at_Γ_without_the_longitudinal_shift_in_cm⁻¹": 884}, "structure": {"origin_choice": 2, "cell": {"a": 5.455, "c": 12.067}, "sites": [["Pb", "4a", 0, 0.25, 0.125], ["Mo", "4b", 0, 0.25, 0.625], ["O", "16f", 0.1385, 0.0165, 0.7063]], "relaxed_in": "r²SCAN", "starting_structure": "a measured one from the Crystallography Open Database"}, "notes_on_the_results": {"notes": ["Optical vibrations at Γ in cm⁻¹, each with the element that has the largest share of its kinetic energy: 60 (×2, 96% Pb), 67 (43% Pb), 71 (94% Pb), 77 (68% Mo), 81 (×2, 36% Pb), 109 (×2, 49% Mo), 109 (×2, 91% O), 177 (100% O), 196 (×2, 82% O), 216 (100% O), 257 (85% O), 299 (×2, 81% O), 315 (100% O), 316 (100% O), 354 (97% O), 359 (×2, 92% O), 370 (95% O), 388 (100% O), 758 (×2, 77% O), 764 (81% O), 766 (×2, 76% O), 782 (74% O), 884 (100% O), 884 (100% O). In a polar crystal these are the transverse frequencies.", "Each element's frequency in cm⁻¹, if one of its atoms moved in every primitive cell, all in step, with the other atoms held, as a root mean square over sites and directions: Pb 67, Mo 392 and O 478. The root mean square of all the frequencies at Γ, with the three acoustic ones as zero, is 423 cm⁻¹."]}, "run_times": {"this_calculation": ["Our DFT code, r²SCAN DFPT Γ-point phonons with their ground state (12 atoms, 75 k-points): 3.2 min on 16 vCPUs (Intel Xeon)."]}}